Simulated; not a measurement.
{"formula": "Zr2Fe", "space_group": "I4/mcm", "property": "plasma frequency and Fermi velocity", "method": {"name": "r²SCAN", "program": "The DFT code and BoltzTraP2 26.3.1", "known_error": "In our tests on 28 metals, its plasma frequencies missed the measured ones by 13% in the median and were mostly too high, most of all in the magnets Fe and FeSn, at 1.7 and 2.6 times the measured."}, "notes": ["BoltzTraP2 interpolated the bands from 1183 irreducible k-points. The sums over the Fermi surface are at 300 K, without spin–orbit coupling. The plasma frequency is Drude's, unscreened. All electrons are taken to have one mean free path λ, which isn't calculated. Correlations that make electrons heavier are left out.", "These are the figures of the magnetic order that is given, and can change much with that order.", "The remaining notes are on the crystal's structure and ground state.", "r²SCAN puts the magnetic metals Cr, Fe and Co too low in energy beside many of their compounds, so one that has been made can seem unstable, most of all where that element is among its competing phases.", "r²SCAN can give a metal moments that are too large, or that the real one lacks, and can choose the wrong order."], "caution": "The crystal's structure or ground state is in some doubt; see the notes after the results.", "structure": {"cell": {"a": 6.626, "c": 5.196}, "sites": [["Zr", "8h", 0.1642, 0.6642, 0], ["Fe", "4a", 0, 0, 0.25]], "relaxed_in": "r²SCAN", "starting_structure": "a measured one from the Crystallography Open Database"}, "values": {"plasma_frequency_eV": 3.43, "rms_fermi_velocity_1e5_m_per_s": 2.61, "resistivity_times_mean_free_path_1e-16_ohm_m2": 11.8, "lowest_plasma_frequency_eV": 3.21, "highest_plasma_frequency_eV": 3.53, "resistivity_times_mean_free_path_along_best_axis_1e-16_ohm_m2": 11.3, "resistivity_times_mean_free_path_along_worst_axis_1e-16_ohm_m2": 13.1, "spin_polarisation_of_current_percent": -4}, "ground_state": {"method": "r²SCAN", "program": "dft", "energy_above_hull_meV_per_atom": 112, "magnetic_order": "ferromagnetic"}, "notes_on_the_results": {"notes": ["The plasma frequency is 3.53 eV in the ab plane and 3.21 along c, with a root mean square of 3.43.", "The resistivity times λ is 11.3 × 10⁻¹⁶ Ω m² in the ab plane and 13.1 along c, with a harmonic mean of 11.8.", "The mean plasma frequency is 2.37 eV for the majority spin and 2.48 eV for the minority spin, which add in squares. In these sums the two spins have 0.44 and 0.82 states per eV and atom, with root-mean-square velocities of 3.05 and 2.34 × 10⁵ m/s. With one relaxation time, the current's spin polarisation is 4%, in favour of the minority spin.", "The remaining notes are on the crystal's structure and ground state.", "Its cell's c ends 7% shorter than in the measured structure from which it began, which is beyond the usual error."]}, "run_times": {"this_property": ["r²SCAN single point with band energies (6 atoms, 768 k-points, bands at 75 k-points, spin-polarised): 24 s on 4 vCPUs (AMD EPYC).", "r²SCAN single point with band energies, 7 runs (6 atoms, 768 k-points, spin-polarised): from 12 s to 42 s (both of those: bands at 320 k-points) on 16 vCPUs, summing to 2.7 min.", "BoltzTraP2, band interpolation and Boltzmann transport, 4 runs (6 atoms, 14 bands): from 6 s (75 irreducible k-points) to 18 s (1,183 irreducible k-points) on 4 vCPUs (AMD EPYC), summing to 39 s.", "Together these used 47 vCPU-minutes."]}}